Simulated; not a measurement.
{"formula": "Sr2AuZn4Sn3", "space_group": "P-4m2", "property": "Mössbauer parameters", "of": {"nucleus": "119Sn"}, "method": {"name": "r²SCAN", "program": "dft", "known_error": "In our tests its isomer shifts missed 27 measured ones by 0.12 mm/s on average, and its splittings were typically a quarter off, and too large for tin(II)."}, "notes": ["The parameters are for atoms at rest. Velocities are for the γ ray of 23.87 keV. The splitting has the sign of eQVzz, for the excited level's tabulated quadrupole moment Q of −132 mb (Stone, IAEA, INDC(NDS)-0833, 2021). A site's number counts its element's sites in the structure's order.", "The isomer shift is against CaSnO₃ or SnO₂, from the density at the nucleus by a straight line that is fitted to the measured shifts of 27 sites. How well it ranks similar crystals hasn't been tested.", "Spin–orbit coupling is left out, which can move the gradients at and beside Au and Sn. In our tests it moved some heavy elements' by next to nothing, and Bi's in Bi₂Se₃ by over half.", "Where the asymmetry is near 1, the signs and Vzz's axis say little.", "The remaining notes are on the crystal's structure and ground state.", "r²SCAN puts grey tin, the reference for Sn, about 0.1 eV per atom too far below white tin, the metal (against the real difference in Mehl et al., arXiv:2010.07168). So a metal's formation energy can be about 0.1 eV too high for each Sn atom, as our fit to measured intermetallics also finds, with a wide scatter. That changes its energy above the hull only where elemental Sn is a competing phase."], "values": {"sites": {"Sn1": {"isomer_shift_mm_per_s": 1.98, "quadrupole_splitting_mm_per_s": 1.52, "Vzz_1e21_V_per_m2": -18.4, "asymmetry": 0, "Vzz_axis": "along c"}, "Sn2": {"isomer_shift_mm_per_s": 1.83, "quadrupole_splitting_mm_per_s": 0.08, "Vzz_1e21_V_per_m2": 0.85, "asymmetry": 0.99}}, "mean_isomer_shift_mm_per_s": 1.88}, "structure": {"cell": {"a": 4.506, "c": 11.372}, "sites": [["Sr", "2g", 0, 0.5, 0.2457], ["Au", "1a", 0, 0, 0], ["Zn", "1c", 0.5, 0.5, 0.5], ["Zn", "1d", 0, 0, 0.5], ["Zn", "2g", 0, 0.5, 0.8693], ["Sn", "1b", 0.5, 0.5, 0], ["Sn", "2g", 0, 0.5, 0.6363]], "relaxed_in": "r²SCAN", "starting_structure": "a calculated one from the Alexandria database"}, "ground_state": {"method": "r²SCAN", "program": "dft", "energy_above_hull_meV_per_atom": 25, "magnetic_order": "none"}, "notes_on_the_results": {"notes": ["At Sn2, a coarser mesh of k-points changes the quadrupole splitting by 0.02 mm/s.", "At Sn2 the asymmetry is so near 1 that the quadrupole splitting and Vzz have no sign.", "By Löwdin's projections, Sn1's valence shell holds 1.55 s and 3.45 p electrons, of which the p orbital along the axis of Vzz holds 1.26 electrons, and the two across it 1.10 each on average; Sn2's valence shell holds 1.51 s and 3.71 p electrons, of which the p orbital along the axis of Vzz holds 1.22 electrons, and the two across it 1.25 each on average. These counts move charge from anions to cations, so they compare only between sites with like neighbours, and to about 0.03 electron. In our tests an imbalance of under 0.2 electron followed the gradient poorly. In a few test crystals an s electron was worth about +3.6 mm/s of shift, and a p electron −0.4."]}, "run_times": {"this_property": ["r²SCAN single point with electric field gradients (10 atoms, 1,620 k-points): 27 s on 16 vCPUs (AMD EPYC).", "r²SCAN single point with electric field gradients (10 atoms, 784 k-points): 49 s on 4 vCPUs (AMD EPYC).", "r²SCAN single point (10 atoms, 384 k-points): 41 s on 4 vCPUs (AMD EPYC).", "Together these used 13 vCPU-minutes."]}}